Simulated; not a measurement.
{"film": "amorphous InGaZnO₄ (cooled at 3 K/ps)", "defect": "an oxygen vacancy", "method": "Plane-wave PAW DFT in VASP 6.6.1, with the potentials In_d, Ga_d_GW, Zn, O and H, at 450 eV, in a periodic amorphous cell of about 72 metal atoms, made self-consistent at the one k-point (¼, ¼, ¼). Each run begins with a rough one in PBEsol, which in a charged cell gives a BRMIX warning, as it starts from neutral atoms. Every run is a single point at a structure that r²SCAN relaxed in our DFT code, in a cell that a learned potential had quenched. A defect's structure is a minimum from a search about one site. It needn't be the lowest there, nor its charge the stable one. The cell has one defect for about 100 O, and a uniform background cancels any charge. Its O are matched to the perfect film's by the least movement, which also names any vacant site, and a distance from the defect is from the nearest of that site and its H. r²SCAN and LAK are meta-GGAs, and HSE06 is a screened hybrid. A quadrupole coupling, as NMR sees it, is C_Q = eQV_zz/h, where V_zz is the largest principal value in size of the electric field gradient at the nucleus, with the atoms at rest and no spin. η is that tensor's asymmetry, from 0 to 1, and near 1 the sign of C_Q means little. Q is 2.85783 for ²H, −25.58 for ¹⁷O, 772 for ¹¹⁵In, 107 for ⁷¹Ga and 122 for ⁶⁷Zn, in mb (Pyykkö, Mol. Phys. 116, 1328, 2018), the last good to 8%. The cores are frozen, so their polarisation is left out. The atoms described are any H, any hydroxyl's O, the nearest metal to any H on metal and, where electrons are trapped, the nearby metal or pair of metals whose spheres gain most s electrons in r²SCAN. Beside an H, those must also match the metals that hold the electrons in our DFT code. If that leaves no O or no metal, the most changed one is added, which is that within 4 Å whose 1s level the defect moves most, up or down. In, Ga and Zn count as bonded to O within 2.65, 2.35 and 2.5 Å, and to H within 2.45, 2.2 and 2.25, and H to O within 1.3.", "film's_making": "The film is modelled by 8 cubic, periodic and stoichiometric cells of 168 atoms, with no surface and no hydrogen of their own. A learned potential cooled each from a melt, at 3 K/ps from 1,900 to 700 K, at no pressure. r²SCAN relaxed the cells to zero pressure, though a cube keeps a shear stress of about 1 GPa, and aged them: it put a vacancy (neutral, and +2) or a proton at each O, or a hydride beside each metal atom, relaxed, undid that and relaxed again, and kept any form that was over 0.04 eV lower with no O–O or metal–metal bond. A wider search can still find lower ones. A sputtered or ALD film isn't made so, and its structure may differ.", "known_errors": "Against PySCF's r²SCAN with all electrons in 11 small molecules, the gradients at In, Ga and Zn were on average 10 to 12% too small with the usual potentials, and 2 to 4% with semicore ones, which free the next s and p shells. With either they were about 4% too small at O, and 3% too large at H. In four cells of amorphous InGaZnO₄, semicore potentials raised In's by 10%, Ga's by 9% and Zn's by 4%. No value here is corrected for that. In five defects' cells with the usual potentials, a cutoff of 600 eV or four k-points moved an element's in r²SCAN by under 1% on average. No larger cell was tried, and no second code has repeated a film.", "lab_check": "Against seven measured couplings of Zn, Ga and O in crystalline oxides and hydroxides, r²SCAN's median miss was 20%, which misses our bar of 15%, LAK's 20% and HSE06's 18%. r²SCAN's were 20 to 26% too small at three Ga, 43% at the one Zn, and up to 17% too large at three O. With semicore potentials, which we tried afterwards, its median miss was 18%. We found none at In or H, or in a film.", "series": "Quadrupole couplings: oxygen vacancies in amorphous InGaZnO₄ (cooled at 3 K/ps)", "cell": {"name": "cell 8, site 156", "atoms_with_no_defect": "In24 Ga24 Zn24 O96", "side_Å": 12.8, "film's_density_g/cm³": 5.88}, "charge": "+2", "metals_about_the_vacant_site_in_the_perfect_film": "In2Ga2", "atoms_within_4_Å_of_the_defect_or_described_below,_by_their_numbers_in_this_cell,_xyz_in_Å": "the vacant site: 0.00 0.00 0.00; O 101: -0.39 1.19 1.44; Ga 36: 1.49 1.11 0.78; Ga 26: 0.91 -0.80 -1.92; O 95: 2.13 0.50 -0.96; O 134: 1.64 -0.54 1.74; In 2: -1.14 2.11 -0.68; In 18: -0.43 -0.73 2.37; O 117: 0.13 0.98 -2.44; O 109: -0.71 -1.77 -1.84; O 84: 0.87 2.73 -0.23; O 160: -0.27 -2.58 1.38; Ga 33: -1.06 -2.75 -0.27; O 138: 1.90 -2.14 -0.87; O 112: -2.79 0.91 -0.93; Ga 28: 1.87 2.01 -2.05; Zn 60: 2.10 -2.49 1.16; O 100: 3.07 1.75 1.50; O 143: -2.55 -1.26 2.68; O 164: -2.87 -2.75 -0.12; Zn 69: -0.54 2.70 2.88", "nuclei": [{"nucleus": "¹⁷O of atom 101", "is": "the most changed O within 4 Å", "neighbours_(and_how_many_O_each_metal_has)": "Ga at 2.00 Å (5 O), Zn at 2.10 Å (4 O), In at 2.14 Å (5 O), In at 2.43 Å (6 O)", "from_the_defect_Å": 1.91, "in_the_perfect_film": "Zn at 1.97 Å (4 O), In at 2.10 Å (6 O), In at 2.27 Å (5 O), In at 2.45 Å (6 O)", "moved_from_there_Å": 1.22, "in_the_perfect_film_in_r²SCAN": {"C_Q_MHz": 1.81, "η": 0.92}, "C_Q_MHz": {"r²SCAN": 2.12, "LAK": 2.03, "HSE06": 2.16}, "η": {"r²SCAN": 0.42, "LAK": 0.41, "HSE06": 0.48}}, {"nucleus": "⁷¹Ga of atom 28", "is": "the most changed metal within 4 Å", "neighbours": "O at 1.88, 1.90, 1.92, 2.06 and 2.19 Å; nearest metal In at 2.95 Å", "from_the_defect_Å": 3.43, "in_the_perfect_film": "O at 1.84, 1.84, 1.87 and 1.91 Å; nearest metal In at 2.88 Å", "moved_from_there_Å": 0.37, "in_the_perfect_film_in_r²SCAN": {"C_Q_MHz": -20.6, "η": 0.38}, "C_Q_MHz": {"r²SCAN": 26.5, "LAK": 26.6, "HSE06": 27.4}, "η": {"r²SCAN": 0.91, "LAK": 0.91, "HSE06": 0.92}}], "other_atoms_within_4_Å": {"columns": "the atom (and its neighbours), its distance from the defect in Å, C_Q in MHz in the perfect film in r²SCAN, the same here in r²SCAN, LAK and HSE06, and η here in r²SCAN", "rows": ["Ga 36 (5 O) 2.01 12.0 12.7 12.8 13.2 0.06", "Ga 26 (5 O, was 6 O) 2.27 -11.8 13.3 13.3 13.7 0.45", "O 95 (InGa3) 2.39 3.51 3.10 2.98 3.19 0.47", "O 134 (In2GaZn) 2.45 1.41 2.40 2.20 2.59 0.22", "In 2 (6 O, was 5 O) 2.49 384 -220 -218 -231 0.76", "In 18 (5 O, was 6 O) 2.52 -225 93 90 98 0.61", "O 117 (InGa3, was Ga3) 2.63 4.74 1.83 1.75 1.90 0.89", "O 109 (InGa2) 2.65 5.51 6.16 5.86 6.30 0.23", "O 84 (InGa3, was InGa2) 2.87 -3.97 -3.05 -2.95 -3.12 0.74", "O 160 (In2GaZn) 2.94 4.49 4.28 4.08 4.47 0.62", "Ga 33 (4 O) 2.96 18.0 15.6 15.7 16.2 0.10", "O 138 (In2GaZn) 2.99 1.96 -1.25 -1.18 -1.33 0.35", "O 112 (InGaZn) 3.08 5.63 5.13 4.76 5.35 0.62", "Zn 60 (6 O) 3.46 -12.9 9.9 10.4 10.1 0.36", "O 100 (In2GaZn) 3.84 -1.41 2.40 2.15 2.60 0.53", "O 143 (In2GaZn) 3.90 -2.85 -3.38 -3.27 -3.51 0.57", "O 164 (InGa2) 3.98 4.98 5.15 4.75 5.39 0.44", "Zn 69 (4 O) 3.99 24.8 -15.0 -15.2 -15.5 0.27"]}, "run_times": ["r²SCAN ground state, with core levels and field gradients, in VASP, 2 runs (167 to 168 atoms): 680 to 799 s each on 16 vCPUs (AMD EPYC, Intel Xeon).", "LAK ground state, with core levels and field gradients, in VASP (167 atoms): 1,121 s on 16 vCPUs (AMD EPYC).", "HSE06 ground state, with core levels and field gradients, in VASP (167 atoms): 4,330 s on 16 vCPUs (Intel Xeon)."]}